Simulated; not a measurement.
{"formula": "NaTlNbCl6", "space_group": "P-31c", "property": "refractive index and optical absorption", "method": {"name": "r²SCAN+rVV10 by independent particles, moved to HSE06's gap, without excitons, local fields, phonons or spin–orbit coupling", "program": "dft", "known_error": "We have no test on magnets, and in our tests on 54 other crystals with direct gaps over 1.2 eV, it missed the refractive index measured below the gap by 3% on average."}, "notes": ["Spin–orbit coupling, which is left out, may change the gap and this spectrum.", "The onsets share the error of HSE06's gap. In our one test on a magnet of a 4d or 5d metal HSE06's gap was about 2 eV wider than the measured one, and in 44 magnetic insulators of 3d metals it missed by 0.7 eV on average.", "The remaining notes are on the crystal's structure and ground state.", "Without a U, the gap in r²SCAN+rVV10 of a compound with moments on an open d shell can be several times too narrow.", "r²SCAN+rVV10 can choose the wrong magnetic order, or give one to a crystal that really has none."], "caution": "Some of these results are doubtful; see the notes after them.", "structure": {"cell": {"a": 6.87, "c": 12.762}, "sites": [["Na", "2c", "1/3", "2/3", 0.25], ["Tl", "2b", 0, 0, 0], ["Nb", "2d", "2/3", "1/3", 0.25], ["Cl", "12i", 0.0366, 0.3921, 0.6386]], "relaxed_in": "r²SCAN+rVV10", "starting_structure": "a calculated one from the Alexandria database"}, "values": {"refractive_index_at_long_wavelengths": 1.93, "electronic_permittivity": 3.73, "refractive_index_at_589_nm": 1.78, "birefringence_at_long_wavelengths": 0.038, "birefringence_at_589_nm": 0.1, "abbe_number": null, "onset_of_direct_absorption_at_1_per_μm_eV": 1.55, "onset_above_band_gap_eV": 0.2, "onset_of_direct_absorption_at_10_per_μm_eV": 1.75, "direct_absorption_at_589_nm_per_μm": 0.039, "efficiency_of_an_ideal_solar_cell_0.5_μm_thick_by_direct_absorption_percent": 14.6}, "ground_state": {"method": "r²SCAN+rVV10", "program": "dft", "energy_above_hull_meV_per_atom": 54, "magnetic_order": "ferromagnetic", "kind_of_order_is_decided_in_this_method": false}, "notes_on_the_results": {"notes": ["Every transition is moved up by 1.12 eV, which makes the least direct gap 1.39 eV, as in HSE06. The band gap in HSE06 is 1.35 eV, and without phonons nothing is absorbed between the two.", "The transition across r²SCAN+rVV10's least direct gap, at M, is weak: its Kane energy 2|p|²/m is 0.02 eV, as a mean over polarisations (0.00 across c and 0.05 along c). No transition at that point up to 3.0 eV higher has a mean Kane energy of 1 eV.", "Some polarisation reaches 1 per μm at 1.41 eV, and at 1.57 eV all of them do, a spread of 0.16 eV. By axis, it is first reached at 1.57 eV across c and 1.41 eV along c.", "Up to 8 eV, the mean ε₂, smoothed by 0.1 eV, has peaks of 1.8 at 1.8 eV, 4.0 at 5.1 eV, 2.0 at 6.2 eV and 4.6 at 7.4 eV.", "Light of 589 nm lies above the direct gap, so the index there is the real part of a complex one, which we haven't tested and which can change fast with the wavelength. The mean index rises by 0.4161 from 656 to 486 nm, for an Abbe number of 1.9, which doesn't count, since the crystal absorbs at or near those wavelengths.", "Sunlight (AM1.5G) offers 34.7 mA/cm² above the band gap of 1.35 eV, of which a film 500 nm thick on a mirror, with no reflection at its front, absorbs 15.3. With only the radiative loss of a perfect absorber with that gap, a film's efficiency would be 14.6%. That is as uncertain as the absorption near the edge.", "The shift exceeds the gap that it corrects, so the strength of the absorption near the edge is uncertain. Where that absorption is strong, the index is uncertain too, even at long wavelengths. In a magnet one shift for all transitions is crude, and those within an ion's own shell, which colour many such crystals, are missing. Its magnetic order, with its orbitals, has less symmetry than the given structure, and so adds to any difference between polarisations. Domains, or warmth, would average that part out. With Tl, spin–orbit coupling could lower the edge by anything from almost nothing to about 1.2 eV, and no value from this spectrum is corrected for that. If p, d or f levels of Tl form a band edge, spin–orbit coupling mixes them, which can brighten a weak or forbidden transition, though not one that parity forbids, and can shrink the spread between polarisations.", "The order of its spins splits polarisations that the given structure makes alike, so the spread of the onsets is unsure, and the birefringence may owe something to that order.", "The remaining notes are on the crystal's structure and ground state.", "The magnetic order is undecided, since the lowest states are too close to rank with confidence.", "The gap depends on the order: in r²SCAN+rVV10 and on the same k-points, another state, with opposed spins and no net moment, has a gap that is 0.15 eV wider.", "A distortion to a lower symmetry strains the crystal by up to 0.8% and shifts atoms by up to 0.03 Å, which is averaged out in the structure that is given."]}, "run_times": {"this_property": ["HSE06 single point with band energies (18 atoms, 18 k-points, bands at 5 k-points, spin-polarised): 70 s on 16 vCPUs (Intel Xeon).", "r²SCAN+rVV10 single point with independent-particle optics (18 atoms, 75 k-points, 180 bands, k·p interpolation between the k-points, spin-polarised): 1.7 min on 16 vCPUs (Intel Xeon).", "r²SCAN+rVV10 single point with independent-particle optics (18 atoms, 75 k-points, 1 k-point for the optics, 34 empty bands, spin-polarised): 70 s on 16 vCPUs (Intel Xeon).", "Together these used 65 vCPU-minutes."]}}